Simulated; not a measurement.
{"formula": "La6Co2Zn", "space_group": "Immm", "property": "electric field gradients and quadrupole couplings", "method": {"name": "r²SCAN", "program": "dft", "known_error": "In our tests on 74 crystals, none a known magnet or with a U, 83 quadrupole couplings lay typically 10% from the measured ones, but small ones can be far off, and in four salts with nearly degenerate d orbitals Fe's Mössbauer splittings were mostly 1.6 to 3 times too large."}, "notes": ["The gradients are for atoms at rest. Vzz is the tensor's principal value of largest size. A coupling is the size of eQVzz/h, for the isotope's tabulated quadrupole moment Q (Stone, IAEA, INDC(NDS)-0833, 2021). A site's number counts its element's sites in the structure's order.", "The gradients are those of the magnetic state, whose order, uneven filling of the orbitals or slight distortion can give a site a gradient or an asymmetry that the structure's symmetry forbids. Where it makes a site's atoms differ, the largest is given. An NQR line leaves out the hyperfine field of that order, which would split it.", "The remaining notes are on the crystal's structure and ground state.", "r²SCAN puts the magnetic metals Cr, Fe and Co too low in energy beside many of their compounds, so one that has been made can seem unstable, most of all where that element is among its competing phases.", "r²SCAN can give a metal moments that are too large, or that the real one lacks, and can choose the wrong order."], "caution": "Some of these results are doubtful; see the notes after them.", "structure": {"cell": {"a": 9.633, "b": 10.308, "c": 10.22}, "sites": [["La", "8l", 0, 0.3049, 0.2334], ["La", "8m", 0.1803, 0, 0.1696], ["La", "8n", 0.2835, 0.3268, 0], ["Co", "4g", 0, 0.2316, 0], ["Co", "4i", 0, 0, 0.3815], ["Zn", "2b", 0, 0.5, 0.5], ["Zn", "2d", 0.5, 0, 0.5]], "relaxed_in": "r²SCAN", "starting_structure": "a guess, made by putting other elements into a known structure and scaling its cell"}, "values": {"sites": {"La1": {"Vzz_1e21_V_per_m2": -11.3, "asymmetry": 0.04, "isotope": "139La", "quadrupole_coupling_size_MHz": 56.3, "highest_NQR_line_MHz": 12.1}, "La2": {"Vzz_1e21_V_per_m2": 3.43, "asymmetry": 0.85, "isotope": "139La", "quadrupole_coupling_size_MHz": 17.1, "highest_NQR_line_MHz": 3.37}, "La3": {"Vzz_1e21_V_per_m2": -8.68, "asymmetry": 0.55, "isotope": "139La", "quadrupole_coupling_size_MHz": 43.2, "highest_NQR_line_MHz": 8.97}, "Co1": {"Vzz_1e21_V_per_m2": 11.0, "asymmetry": 0.41, "Vzz_axis": "along c", "isotope": "59Co", "quadrupole_coupling_size_MHz": 112, "highest_NQR_line_MHz": 23.5}, "Co2": {"Vzz_1e21_V_per_m2": -1.75, "asymmetry": 0.17, "Vzz_axis": "along b", "isotope": "59Co", "quadrupole_coupling_size_MHz": 17.8, "highest_NQR_line_MHz": 3.8}, "Zn1": {"Vzz_1e21_V_per_m2": 0.32, "asymmetry": 0.1, "isotope": "67Zn", "quadrupole_coupling_size_MHz": 0.941, "highest_NQR_line_MHz": 0.282}, "Zn2": {"Vzz_1e21_V_per_m2": -5.03, "asymmetry": 0.7, "isotope": "67Zn", "quadrupole_coupling_size_MHz": 14.8, "highest_NQR_line_MHz": 4.13}}}, "ground_state": {"method": "r²SCAN", "program": "dft", "energy_above_hull_meV_per_atom": 38, "magnetic_order": "ferromagnetic", "kind_of_order_is_decided_in_this_method": false}, "notes_on_the_results": {"notes": ["By Löwdin's projections, Co1's d orbitals hold 7.97 electrons, and dxy + dx²−y² − (dxz + dyz)/2 − dz² is +0.06, with z along the axis of Vzz; Co2's d orbitals hold 7.93 electrons, and dxy + dx²−y² − (dxz + dyz)/2 − dz² is 0.00, with z along the axis of Vzz. These counts move charge from anions to cations, so they compare only between sites with like neighbours, and to about 0.03 electron. A positive imbalance makes Vzz more positive, but uneven p orbitals, which aren't counted, often outweigh it.", "At La1, La2, La3, Zn1 and Zn2, a coarser mesh of k-points may change the gradient by up to a quarter, or by 0.04 × 10²¹ V/m² where it is small.", "Where the asymmetry is near 1, Vzz's sign and axis say little.", "The remaining notes are on the crystal's structure and ground state.", "The crystal's relaxation moved far from the starting structure.", "The magnetic order is undecided, since the lowest states are too close to rank with confidence."]}, "run_times": {"this_property": ["r²SCAN single point with electric field gradients, 2 runs (18 atoms, spin-polarised): 81 s (192 k-points) and 8.1 min (500 k-points) on 16 vCPUs.", "r²SCAN single point (18 atoms, 192 k-points, spin-polarised): 3.9 min on 16 vCPUs (Intel Xeon).", "Together these used 3.6 vCPU-hours."]}}